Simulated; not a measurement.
{"material": "amorphous Dy₀.₇Ta₀.₃O₁.₃₁N₀.₃₃ on 4H-SiC", "family": "amorphous insulators on GaN and silicon carbide", "design": {"channel": "4H-SiC", "host": "Dy", "guest": "Ta", "share": 0.3, "nitrogen": 0.2}, "what": "one periodic stack of amorphous Dy₀.₇Ta₀.₃O₁.₃₁N₀.₃₃ and 4H-SiC(0001), with two interfaces", "formula": "Dy25Ta11C120H24N14O56Si120", "method": "Quenched from the melt with the learned potential PET-MAD, and partly relaxed in r²SCAN (our DFT code) with the channel's inner planes held. The barriers use this stack's line-up, HSE06 edges for the channel, and dielectric-dependent PBE0 edges for the vibrating glass. The channel is two mirrored halves, whose backs are capped with hydrogen and face each other across a gap.", "check_against_measurements": {"summary": "Barriers for holes were compared with 18 photoemission values from three groups, mostly of simple oxides on GaN. A change of insulator within one group's values was 0.63 eV off, against 1.03 eV for predicting no change, but among the metal oxides alone it was hardly better than predicting no change. Barriers for electrons failed the same check (1.6 eV off, no better than no change), and oxynitrides, the interface's own dipole and the other properties are unchecked.", "properties": {"barrier for holes": {"bar": "missed, with an error in a change of 0.63 eV, where 0.5 was allowed and predicting no change gives 1.03", "least_change_taken_as_resolved": "0.65 eV"}}, "failed": {"barrier for electrons": "an error in a change of 1.63 eV, against a bar of 0.50 and 1.60 for predicting no change"}}, "known_limit": "Against 12 measured cases on GaN and SiC, ten of this method's conduction edges were within about 0.8 eV, as often high as low. MgO's was about 3 eV too low, and that of an oxide of Al and Ti 1.5 eV too high. So a change in the barrier for electrons between insulators was no better than predicting none. Where our DFT code holds a lanthanide's 4f shell in the core, it uses pslibrary's PAW files with an added f projector. That projector was set by agreement with VASP, so a repeat in VASP isn't wholly independent.", "caveats": ["The learned potential treated Dy as Y. DFT has Dy with its 4f shell in the core, so the edges leave out any 4f levels.", "By our own rule, a cell is partly crystallised if its cations' strongest Bragg peak is over half a perfect crystal's. Glassy ones have 0.15 to 0.4 of it, and some lie between.", "The hybrid's gaps of these glasses can miss those of real films by about 2 eV either way. Silica's is 9.9 eV against a measured 8.9 (Afanas'ev and Stesmans, 2000), and MgO's barriers on GaN are 2.3 eV for holes and 0.1 for electrons, against a measured 1.2 and 2.8 (Supardan and colleagues, 2019)."], "quench_ps": 13.8, "partly_crystallised": false, "strongest_bragg_peak_of_the_cations": 0.383, "barriers_ev": {"electrons": 0.405, "holes": 1.093}, "r2scan_gap_at_one_k_point_ev": 1.355, "largest_force_left_ev_angstrom": 0.348, "structure_from_learned_potential": {"lattice_angstrom": [[9.228, 5.328, 0.0], [-9.228, 5.328, 0.0], [0.0, 0.0, 45.03]], "sites_fractional": [["Si", 0.0007, 0.5004, 0.6089], ["Si", 0.1663, 0.8326, 0.6085], ["Si", 0.0044, 0.0052, 0.6084], ["Si", 0.1634, 0.3366, 0.6079], ["Si", 0.3319, 0.6666, 0.6088], ["Si", 0.337, 0.1666, 0.6068], ["Si", 0.4975, 0.4976, 0.6086], ["Si", 0.6707, 0.8365, 0.6101], ["Si", 0.4977, 0.0007, 0.608], ["Si", 0.6641, 0.3341, 0.6097], ["Si", 0.8324, 0.6692, 0.6096], ["Si", 0.8298, 0.1649, 0.6091], ["C", 0.1656, 0.6649, 0.5945], ["C", 0.3325, 0.9989, 0.5938], ["C", 0.1705, 0.1721, 0.5948], ["C", 0.3315, 0.501, 0.5948], ["C", 0.5, 0.8339, 0.5957], ["C", 0.5013, 0.334, 0.594], ["C", 0.6656, 0.667, 0.5953], ["C", 0.8354, 0.0019, 0.5947], ["C", 0.6643, 0.1677, 0.5951], ["C", 0.8329, 0.5007, 0.5963], ["C", 0.9997, 0.8347, 0.5951], ["C", 0.9964, 0.3329, 0.5948], ["Si", 0.1664, 0.6661, 0.5526], ["Si", 0.3333, 0.9996, 0.5522], ["Si", 0.1673, 0.1678, 0.5526], ["Si", 0.333, 0.5003, 0.5527], ["Si", 0.5, 0.8333, 0.5531], ["Si", 0.5007, 0.3336, 0.5524], ["Si", 0.6667, 0.6671, 0.5532], ["Si", 0.8334, 1.0, 0.5529], ["Si", 0.666, 0.1669, 0.5529], ["Si", 0.8331, 0.5, 0.5533], ["Si", 0.9995, 0.8334, 0.553], ["Si", 0.9992, 0.3332, 0.5527], ["C", 0.1667, 0.5, 0.5388], ["C", 0.3333, 0.8333, 0.5388], ["C", 0.1667, 1.0, 0.5388], ["C", 0.3333, 0.3333, 0.5388], ["C", 0.5, 0.6667, 0.5388], ["C", 0.5, 0.1667, 0.5388], ["C", 0.6667, 0.5, 0.5388], ["C", 0.8333, 0.8333, 0.5388], ["C", 0.6667, 1.0, 0.5388], ["C", 0.8333, 0.3333, 0.5388], ["C", 0.0, 0.6667, 0.5388], ["C", 0.0, 0.1667, 0.5388], ["Si", 0.1667, 0.5, 0.4967], ["Si", 0.3333, 0.8333, 0.4967], ["Si", 0.1667, 1.0, 0.4967], ["Si", 0.3333, 0.3333, 0.4967], ["Si", 0.5, 0.6667, 0.4967], ["Si", 0.5, 0.1667, 0.4967], ["Si", 0.6667, 0.5, 0.4967], ["Si", 0.8333, 0.8333, 0.4967], ["Si", 0.6667, 1.0, 0.4967], ["Si", 0.8333, 0.3333, 0.4967], ["Si", 0.0, 0.6667, 0.4967], ["Si", 0.0, 0.1667, 0.4967], ["C", 0.1667, 0.6667, 0.4827], ["C", 0.3333, 0.0, 0.4827], ["C", 0.1667, 0.1667, 0.4827], ["C", 0.3333, 0.5, 0.4827], ["C", 0.5, 0.8333, 0.4827], ["C", 0.5, 0.3333, 0.4827], ["C", 0.6667, 0.6667, 0.4827], ["C", 0.8333, 0.0, 0.4827], ["C", 0.6667, 0.1667, 0.4827], ["C", 0.8333, 0.5, 0.4827], ["C", 0.0, 0.8333, 0.4827], ["C", 0.0, 0.3333, 0.4827], ["Si", 0.1667, 0.6667, 0.4408], ["Si", 0.3333, 0.0, 0.4408], ["Si", 0.1667, 0.1667, 0.4408], ["Si", 0.3333, 0.5, 0.4408], ["Si", 0.5, 0.8333, 0.4408], ["Si", 0.5, 0.3333, 0.4408], ["Si", 0.6667, 0.6667, 0.4408], ["Si", 0.8333, 0.0, 0.4408], ["Si", 0.6667, 0.1667, 0.4408], ["Si", 0.8333, 0.5, 0.4408], ["Si", 0.0, 0.8333, 0.4408], ["Si", 0.0, 0.3333, 0.4408], ["C", 1.0, 0.5, 0.427], ["C", 0.1667, 0.8333, 0.427], ["C", 0.0, 0.0, 0.427], ["C", 0.1667, 0.3333, 0.427], ["C", 0.3333, 0.6667, 0.427], ["C", 0.3333, 0.1667, 0.427], ["C", 0.5, 0.5, 0.427], ["C", 0.6667, 0.8333, 0.427], ["C", 0.5, 1.0, 0.427], ["C", 0.6667, 0.3333, 0.427], ["C", 0.8333, 0.6667, 0.427], ["C", 0.8333, 0.1667, 0.427], ["Si", 1.0, 0.5, 0.3849], ["Si", 0.1667, 0.8333, 0.3849], ["Si", 0.0, 0.0, 0.3849], ["Si", 0.1667, 0.3333, 0.3849], ["Si", 0.3333, 0.6667, 0.3849], ["Si", 0.3333, 0.1667, 0.3849], ["Si", 0.5, 0.5, 0.3849], ["Si", 0.6667, 0.8333, 0.3849], ["Si", 0.5, 1.0, 0.3849], ["Si", 0.6667, 0.3333, 0.3849], ["Si", 0.8333, 0.6667, 0.3849], ["Si", 0.8333, 0.1667, 0.3849], ["C", 0.1667, 0.6667, 0.3709], ["C", 0.3333, 0.0, 0.3709], ["C", 0.1667, 0.1667, 0.3709], ["C", 0.3333, 0.5, 0.3709], ["C", 0.5, 0.8333, 0.3709], ["C", 0.5, 0.3333, 0.3709], ["C", 0.6667, 0.6667, 0.3709], ["C", 0.8333, 0.0, 0.3709], ["C", 0.6667, 0.1667, 0.3709], ["C", 0.8333, 0.5, 0.3709], ["C", 0.0, 0.8333, 0.3709], ["C", 0.0, 0.3333, 0.3709], ["H", 0.1667, 0.6667, 0.3471], ["H", 0.3333, 0.0, 0.3471], ["H", 0.1667, 0.1667, 0.3471], ["H", 0.3333, 0.5, 0.3471], ["H", 0.5, 0.8333, 0.3471], ["H", 0.5, 0.3333, 0.3471], ["H", 0.6667, 0.6667, 0.3471], ["H", 0.8333, 0.0, 0.3471], ["H", 0.6667, 0.1667, 0.3471], ["H", 0.8333, 0.5, 0.3471], ["H", 0.0, 0.8333, 0.3471], ["H", 0.0, 0.3333, 0.3471], ["Si", 0.0065, 0.5056, 0.9989], ["Si", 0.1673, 0.8392, 0.9995], ["Si", 0.0026, 0.004, 0.0004], ["Si", 0.1631, 0.3368, 0.9996], ["Si", 0.3371, 0.6723, 0.9967], ["Si", 0.331, 0.1699, 0.0023], ["Si", 0.5019, 0.5053, 0.9961], ["Si", 0.6716, 0.8377, 0.9992], ["Si", 0.4961, 0.0059, 0.9993], ["Si", 0.6689, 0.3367, 0.007], ["Si", 0.8346, 0.6697, 0.9994], ["Si", 0.8343, 0.1684, 0.9989], ["C", 0.1718, 0.6736, 0.0129], ["C", 0.3318, 0.0033, 0.0147], ["C", 0.1669, 0.1725, 0.0148], ["C", 0.3345, 0.5042, 0.012], ["C", 0.502, 0.8389, 0.012], ["C", 0.5012, 0.338, 0.0136], ["C", 0.6667, 0.6684, 0.0132], ["C", 0.8349, 0.0039, 0.014], ["C", 0.6671, 0.1678, 0.0137], ["C", 0.8367, 0.5033, 0.014], ["C", 0.0008, 0.8352, 0.0139], ["C", 0.9979, 0.3352, 0.014], ["Si", 0.1682, 0.6679, 0.0552], ["Si", 0.3325, 0.9996, 0.0563], ["Si", 0.1662, 0.1677, 0.0563], ["Si", 0.3339, 0.5015, 0.0547], ["Si", 0.4998, 0.8337, 0.0549], ["Si", 0.4999, 0.3349, 0.0564], ["Si", 0.6662, 0.6671, 0.0552], ["Si", 0.8337, 0.0007, 0.0557], ["Si", 0.6669, 0.166, 0.0565], ["Si", 0.8346, 0.501, 0.0565], ["Si", 0.0, 0.8336, 0.0558], ["Si", 0.9999, 0.3334, 0.0557], ["C", 0.1667, 0.5, 0.0698], ["C", 0.3333, 0.8333, 0.0698], ["C", 0.1667, 1.0, 0.0698], ["C", 0.3333, 0.3333, 0.0698], ["C", 0.5, 0.6667, 0.0698], ["C", 0.5, 0.1667, 0.0698], ["C", 0.6667, 0.5, 0.0698], ["C", 0.8333, 0.8333, 0.0698], ["C", 0.6667, 1.0, 0.0698], ["C", 0.8333, 0.3333, 0.0698], ["C", 0.0, 0.6667, 0.0698], ["C", 0.0, 0.1667, 0.0698], ["Si", 0.1667, 0.5, 0.1118], ["Si", 0.3333, 0.8333, 0.1118], ["Si", 0.1667, 1.0, 0.1118], ["Si", 0.3333, 0.3333, 0.1118], ["Si", 0.5, 0.6667, 0.1118], ["Si", 0.5, 0.1667, 0.1118], ["Si", 0.6667, 0.5, 0.1118], ["Si", 0.8333, 0.8333, 0.1118], ["Si", 0.6667, 1.0, 0.1118], ["Si", 0.8333, 0.3333, 0.1118], ["Si", 0.0, 0.6667, 0.1118], ["Si", 0.0, 0.1667, 0.1118], ["C", 0.1667, 0.6667, 0.1258], ["C", 0.3333, 0.0, 0.1258], ["C", 0.1667, 0.1667, 0.1258], ["C", 0.3333, 0.5, 0.1258], ["C", 0.5, 0.8333, 0.1258], ["C", 0.5, 0.3333, 0.1258], ["C", 0.6667, 0.6667, 0.1258], ["C", 0.8333, 0.0, 0.1258], ["C", 0.6667, 0.1667, 0.1258], ["C", 0.8333, 0.5, 0.1258], ["C", 0.0, 0.8333, 0.1258], ["C", 0.0, 0.3333, 0.1258], ["Si", 0.1667, 0.6667, 0.1678], ["Si", 0.3333, 0.0, 0.1678], ["Si", 0.1667, 0.1667, 0.1678], ["Si", 0.3333, 0.5, 0.1678], ["Si", 0.5, 0.8333, 0.1678], ["Si", 0.5, 0.3333, 0.1678], ["Si", 0.6667, 0.6667, 0.1678], ["Si", 0.8333, 0.0, 0.1678], ["Si", 0.6667, 0.1667, 0.1678], ["Si", 0.8333, 0.5, 0.1678], ["Si", 0.0, 0.8333, 0.1678], ["Si", 0.0, 0.3333, 0.1678], ["C", 1.0, 0.5, 0.1816], ["C", 0.1667, 0.8333, 0.1816], ["C", 0.0, 0.0, 0.1816], ["C", 0.1667, 0.3333, 0.1816], ["C", 0.3333, 0.6667, 0.1816], ["C", 0.3333, 0.1667, 0.1816], ["C", 0.5, 0.5, 0.1816], ["C", 0.6667, 0.8333, 0.1816], ["C", 0.5, 1.0, 0.1816], ["C", 0.6667, 0.3333, 0.1816], ["C", 0.8333, 0.6667, 0.1816], ["C", 0.8333, 0.1667, 0.1816], ["Si", 1.0, 0.5, 0.2237], ["Si", 0.1667, 0.8333, 0.2237], ["Si", 0.0, 0.0, 0.2237], ["Si", 0.1667, 0.3333, 0.2237], ["Si", 0.3333, 0.6667, 0.2237], ["Si", 0.3333, 0.1667, 0.2237], ["Si", 0.5, 0.5, 0.2237], ["Si", 0.6667, 0.8333, 0.2237], ["Si", 0.5, 1.0, 0.2237], ["Si", 0.6667, 0.3333, 0.2237], ["Si", 0.8333, 0.6667, 0.2237], ["Si", 0.8333, 0.1667, 0.2237], ["C", 0.1667, 0.6667, 0.2377], ["C", 0.3333, 0.0, 0.2377], ["C", 0.1667, 0.1667, 0.2377], ["C", 0.3333, 0.5, 0.2377], ["C", 0.5, 0.8333, 0.2377], ["C", 0.5, 0.3333, 0.2377], ["C", 0.6667, 0.6667, 0.2377], ["C", 0.8333, 0.0, 0.2377], ["C", 0.6667, 0.1667, 0.2377], ["C", 0.8333, 0.5, 0.2377], ["C", 0.0, 0.8333, 0.2377], ["C", 0.0, 0.3333, 0.2377], ["H", 0.1667, 0.6667, 0.2614], ["H", 0.3333, 0.0, 0.2614], ["H", 0.1667, 0.1667, 0.2614], ["H", 0.3333, 0.5, 0.2614], ["H", 0.5, 0.8333, 0.2614], ["H", 0.5, 0.3333, 0.2614], ["H", 0.6667, 0.6667, 0.2614], ["H", 0.8333, 0.0, 0.2614], ["H", 0.6667, 0.1667, 0.2614], ["H", 0.8333, 0.5, 0.2614], ["H", 0.0, 0.8333, 0.2614], ["H", 0.0, 0.3333, 0.2614], ["O", 0.0733, 0.0427, 0.7038], ["O", 0.3493, 0.6838, 0.9596], ["O", 0.4792, 0.2034, 0.9177], ["Dy", 0.5095, 0.6463, 0.6752], ["O", 0.4789, 0.7047, 0.8785], ["O", 0.9578, 0.7381, 0.7039], ["O", 0.9669, 0.2519, 0.8436], ["O", 0.1823, 0.86, 0.9623], ["O", 0.7812, 0.0928, 0.7566], ["O", 0.7695, 0.5772, 0.7913], ["Ta", 0.9677, 0.6131, 0.8026], ["Dy", 0.8553, 0.5271, 0.6785], ["O", 0.4326, 0.2859, 0.6987], ["N", 0.9923, 0.3819, 0.7068], ["Dy", 0.8919, 0.3656, 0.87], ["O", 0.8615, 0.9247, 0.8587], ["Dy", 0.4855, 0.2441, 0.8695], ["Dy", 0.8825, 0.8644, 0.678], ["O", 0.4961, 0.0048, 0.646], ["N", 0.0817, 0.1295, 0.8044], ["O", 0.6407, 0.889, 0.8143], ["O", 0.0886, 0.7883, 0.876], ["Dy", 0.1409, 0.3662, 0.8104], ["O", 0.145, 0.3314, 0.9632], ["Ta", 0.6777, 0.0054, 0.6742], ["Dy", 0.7819, 0.273, 0.7343], ["N", 0.2314, 0.125, 0.7518], ["O", 0.2773, 0.9588, 0.7996], ["N", 0.4054, 0.5665, 0.8166], ["Dy", 0.5335, 0.7039, 0.9282], ["N", 0.0228, 0.5141, 0.9619], ["O", 0.6667, 0.9416, 0.9098], ["Dy", 0.1518, 0.911, 0.7283], ["O", 0.8851, 0.528, 0.8413], ["O", 0.3243, 0.1713, 0.9661], ["Ta", 0.2554, 0.1237, 0.7931], ["O", 0.1809, 0.3761, 0.7588], ["N", 0.805, 0.3551, 0.9184], ["Dy", 0.2109, 0.2043, 0.6717], ["O", 0.3951, 0.8947, 0.848], ["Dy", 0.6935, 0.5006, 0.933], ["O", 0.0403, 0.7054, 0.7614], ["Ta", 0.1309, 0.4691, 0.6776], ["O", 0.6834, 0.8412, 0.9631], ["Ta", 0.3075, 0.0282, 0.9347], ["O", 0.8241, 0.1657, 0.9622], ["Dy", 0.6284, 0.8542, 0.7389], ["O", 0.1671, 0.6914, 0.8195], ["O", 0.5598, 0.5872, 0.7606], ["Ta", 0.3213, 0.8311, 0.6724], ["O", 0.9842, 0.1775, 0.9095], ["O", 0.2545, 0.3513, 0.8553], ["Dy", 0.8701, 0.9546, 0.9291], ["O", 0.349, 0.9073, 0.9125], ["O", 0.8132, 0.156, 0.6449], ["Dy", 0.8514, 0.7086, 0.8647], ["O", 0.8329, 0.6702, 0.6462], ["O", 0.3286, 0.6619, 0.6464], ["N", 0.4287, 0.3196, 0.7933], ["O", 0.2859, 0.4478, 0.697], ["Dy", 0.6277, 0.9466, 0.8618], ["Dy", 0.1783, 0.6844, 0.9288], ["Dy", 0.1593, 0.5707, 0.7466], ["O", 0.9963, 0.4596, 0.7859], ["O", 0.7512, 0.4527, 0.7218], ["O", 0.0102, 0.0065, 0.9651], ["O", 0.0261, 0.0241, 0.6443], ["O", 0.8654, 0.8851, 0.7584], ["O", 0.27, 0.0817, 0.8506], ["Dy", 0.4071, 0.779, 0.8048], ["O", 0.8103, 0.012, 0.7025], ["Dy", 0.068, 0.1394, 0.8669], ["O", 0.3502, 0.162, 0.6434], ["Dy", 0.7962, 0.6541, 0.743], ["N", 0.6786, 0.8487, 0.6479], ["O", 0.0078, 0.4969, 0.6464], ["Dy", 0.9983, 0.1191, 0.7438], ["N", 0.6033, 0.5183, 0.8455], ["Ta", 0.9815, 0.3565, 0.9345], ["O", 0.487, 0.0315, 0.9637], ["O", 0.7518, 0.7047, 0.9088], ["Dy", 0.3737, 0.3724, 0.741], ["Dy", 0.2949, 0.315, 0.9331], ["O", 0.654, 0.3325, 0.647], ["O", 0.836, 0.6554, 0.964], ["Dy", 0.6408, 0.1214, 0.9257], ["Ta", 0.5521, 0.5155, 0.8017], ["O", 0.4842, 0.4837, 0.6442], ["O", 0.1485, 0.3412, 0.6453], ["N", 0.189, 0.8276, 0.6454], ["O", 0.6458, 0.1691, 0.87], ["O", 0.679, 0.7108, 0.7079], ["N", 0.5079, 0.8493, 0.6944], ["O", 0.192, 0.6609, 0.6972], ["N", 0.5008, 0.4967, 0.9582], ["Ta", 0.2113, 0.8766, 0.8429], ["Ta", 0.4351, 0.528, 0.8601], ["O", 0.3824, 0.7422, 0.7577], ["O", 0.1899, 0.0775, 0.9121], ["O", 0.336, 0.9948, 0.6952], ["O", 0.9938, 0.8051, 0.8211], ["Ta", 0.5033, 0.1865, 0.6761], ["Dy", 0.8654, 0.9283, 0.8073], ["N", 0.1011, 0.4786, 0.904], ["O", 0.4572, 0.4334, 0.8972], ["N", 0.6447, 0.1647, 0.6957]]}, "structure_after_r2scan": {"lattice_angstrom": [[9.228, 5.328, 0.0], [-9.228, 5.328, 0.0], [0.0, 0.0, 45.03]], "sites_fractional": [["Si", 0.0008, 0.4986, 0.6085], ["Si", 0.1668, 0.8307, 0.6089], ["Si", 0.0034, 0.0022, 0.6087], ["Si", 0.1634, 0.3341, 0.6081], ["Si", 0.3323, 0.6642, 0.6083], ["Si", 0.3366, 0.1647, 0.6071], ["Si", 0.4979, 0.4957, 0.6087], ["Si", 0.6709, 0.8335, 0.6104], ["Si", 0.4985, 0.9991, 0.6077], ["Si", 0.6631, 0.3311, 0.6094], ["Si", 0.8318, 0.6653, 0.6099], ["Si", 0.83, 0.1628, 0.6089], ["C", 0.166, 0.6635, 0.5944], ["C", 0.3328, 0.9976, 0.5939], ["C", 0.1697, 0.1693, 0.5951], ["C", 0.3317, 0.4987, 0.5947], ["C", 0.5006, 0.8323, 0.5958], ["C", 0.5007, 0.3321, 0.594], ["C", 0.6659, 0.6648, 0.5953], ["C", 0.8352, 0.9998, 0.5948], ["C", 0.6647, 0.1659, 0.5949], ["C", 0.8326, 0.498, 0.5962], ["C", 0.9994, 0.8322, 0.5955], ["C", 0.9967, 0.331, 0.5948], ["Si", 0.1664, 0.6659, 0.5527], ["Si", 0.3332, 0.9994, 0.5524], ["Si", 0.1672, 0.1674, 0.5527], ["Si", 0.3329, 0.4998, 0.5527], ["Si", 0.5002, 0.833, 0.5531], ["Si", 0.5005, 0.3332, 0.5525], ["Si", 0.6668, 0.6668, 0.5533], ["Si", 0.8335, 0.9995, 0.553], ["Si", 0.666, 0.1666, 0.5528], ["Si", 0.8329, 0.4995, 0.5533], ["Si", 0.9994, 0.8329, 0.5532], ["Si", 0.9992, 0.3328, 0.5527], ["C", 0.1667, 0.5, 0.5388], ["C", 0.3333, 0.8333, 0.5388], ["C", 0.1667, 1.0, 0.5388], ["C", 0.3333, 0.3333, 0.5388], ["C", 0.5, 0.6667, 0.5388], ["C", 0.5, 0.1667, 0.5388], ["C", 0.6667, 0.5, 0.5388], ["C", 0.8333, 0.8333, 0.5388], ["C", 0.6667, 1.0, 0.5388], ["C", 0.8333, 0.3333, 0.5388], ["C", 0.0, 0.6667, 0.5388], ["C", 0.0, 0.1667, 0.5388], ["Si", 0.1667, 0.5, 0.4967], ["Si", 0.3333, 0.8333, 0.4967], ["Si", 0.1667, 1.0, 0.4967], ["Si", 0.3333, 0.3333, 0.4967], ["Si", 0.5, 0.6667, 0.4967], ["Si", 0.5, 0.1667, 0.4967], ["Si", 0.6667, 0.5, 0.4967], ["Si", 0.8333, 0.8333, 0.4967], ["Si", 0.6667, 1.0, 0.4967], ["Si", 0.8333, 0.3333, 0.4967], ["Si", 0.0, 0.6667, 0.4967], ["Si", 0.0, 0.1667, 0.4967], ["C", 0.1667, 0.6667, 0.4827], ["C", 0.3333, 0.0, 0.4827], ["C", 0.1667, 0.1667, 0.4827], ["C", 0.3333, 0.5, 0.4827], ["C", 0.5, 0.8333, 0.4827], ["C", 0.5, 0.3333, 0.4827], ["C", 0.6667, 0.6667, 0.4827], ["C", 0.8333, 0.0, 0.4827], ["C", 0.6667, 0.1667, 0.4827], ["C", 0.8333, 0.5, 0.4827], ["C", 0.0, 0.8333, 0.4827], ["C", 0.0, 0.3333, 0.4827], ["Si", 0.1667, 0.6667, 0.4408], ["Si", 0.3333, 0.0, 0.4408], ["Si", 0.1667, 0.1667, 0.4408], ["Si", 0.3333, 0.5, 0.4408], ["Si", 0.5, 0.8333, 0.4408], ["Si", 0.5, 0.3333, 0.4408], ["Si", 0.6667, 0.6667, 0.4408], ["Si", 0.8333, 0.0, 0.4408], ["Si", 0.6667, 0.1667, 0.4408], ["Si", 0.8333, 0.5, 0.4408], ["Si", 0.0, 0.8333, 0.4408], ["Si", 0.0, 0.3333, 0.4408], ["C", 1.0, 0.5, 0.427], ["C", 0.1667, 0.8333, 0.427], ["C", 0.0, 0.0, 0.427], ["C", 0.1667, 0.3333, 0.427], ["C", 0.3333, 0.6667, 0.427], ["C", 0.3333, 0.1667, 0.427], ["C", 0.5, 0.5, 0.427], ["C", 0.6667, 0.8333, 0.427], ["C", 0.5, 1.0, 0.427], ["C", 0.6667, 0.3333, 0.427], ["C", 0.8333, 0.6667, 0.427], ["C", 0.8333, 0.1667, 0.427], ["Si", 1.0, 0.5, 0.3849], ["Si", 0.1667, 0.8333, 0.3849], ["Si", 0.0, 0.0, 0.3849], ["Si", 0.1667, 0.3333, 0.3849], ["Si", 0.3333, 0.6667, 0.3849], ["Si", 0.3333, 0.1667, 0.3849], ["Si", 0.5, 0.5, 0.3849], ["Si", 0.6667, 0.8333, 0.3849], ["Si", 0.5, 1.0, 0.3849], ["Si", 0.6667, 0.3333, 0.3849], ["Si", 0.8333, 0.6667, 0.3849], ["Si", 0.8333, 0.1667, 0.3849], ["C", 0.1667, 0.6667, 0.3709], ["C", 0.3333, 0.0, 0.3709], ["C", 0.1667, 0.1667, 0.3709], ["C", 0.3333, 0.5, 0.3709], ["C", 0.5, 0.8333, 0.3709], ["C", 0.5, 0.3333, 0.3709], ["C", 0.6667, 0.6667, 0.3709], ["C", 0.8333, 0.0, 0.3709], ["C", 0.6667, 0.1667, 0.3709], ["C", 0.8333, 0.5, 0.3709], ["C", 0.0, 0.8333, 0.3709], ["C", 0.0, 0.3333, 0.3709], ["H", 0.1667, 0.6667, 0.3471], ["H", 0.3333, 0.0, 0.3471], ["H", 0.1667, 0.1667, 0.3471], ["H", 0.3333, 0.5, 0.3471], ["H", 0.5, 0.8333, 0.3471], ["H", 0.5, 0.3333, 0.3471], ["H", 0.6667, 0.6667, 0.3471], ["H", 0.8333, 0.0, 0.3471], ["H", 0.6667, 0.1667, 0.3471], ["H", 0.8333, 0.5, 0.3471], ["H", 0.0, 0.8333, 0.3471], ["H", 0.0, 0.3333, 0.3471], ["Si", 0.004, 0.505, 0.9988], ["Si", 0.1673, 0.8369, 0.9991], ["Si", 0.002, 0.0015, 0.9998], ["Si", 0.1619, 0.3337, 0.0007], ["Si", 0.3338, 0.67, 0.9978], ["Si", 0.3294, 0.1677, 0.0012], ["Si", 0.4992, 0.5037, 0.9958], ["Si", 0.6696, 0.8349, 0.9995], ["Si", 0.4977, 0.0033, 0.0005], ["Si", 0.6674, 0.3345, 0.0084], ["Si", 0.8312, 0.6689, 0.9986], ["Si", 0.8352, 0.1674, 0.9997], ["C", 0.1691, 0.6715, 0.0132], ["C", 0.3319, 0.0021, 0.0144], ["C", 0.1662, 0.1694, 0.0148], ["C", 0.3325, 0.5021, 0.0124], ["C", 0.5011, 0.8364, 0.0127], ["C", 0.4995, 0.3358, 0.0131], ["C", 0.6649, 0.6667, 0.0134], ["C", 0.8345, 0.002, 0.0138], ["C", 0.6675, 0.1668, 0.0143], ["C", 0.8348, 0.5029, 0.0135], ["C", 0.0, 0.833, 0.0134], ["C", 0.9973, 0.3356, 0.0143], ["Si", 0.1676, 0.6675, 0.0552], ["Si", 0.332, 0.9993, 0.056], ["Si", 0.166, 0.1666, 0.056], ["Si", 0.3338, 0.5013, 0.0548], ["Si", 0.4996, 0.8331, 0.0552], ["Si", 0.4994, 0.3343, 0.0564], ["Si", 0.6659, 0.6668, 0.0551], ["Si", 0.8339, 0.0003, 0.0556], ["Si", 0.6671, 0.1659, 0.0568], ["Si", 0.8344, 0.5009, 0.0564], ["Si", 0.9998, 0.8332, 0.0553], ["Si", 0.9998, 0.3337, 0.0558], ["C", 0.1667, 0.5, 0.0698], ["C", 0.3333, 0.8333, 0.0698], ["C", 0.1667, 1.0, 0.0698], ["C", 0.3333, 0.3333, 0.0698], ["C", 0.5, 0.6667, 0.0698], ["C", 0.5, 0.1667, 0.0698], ["C", 0.6667, 0.5, 0.0698], ["C", 0.8333, 0.8333, 0.0698], ["C", 0.6667, 1.0, 0.0698], ["C", 0.8333, 0.3333, 0.0698], ["C", 0.0, 0.6667, 0.0698], ["C", 0.0, 0.1667, 0.0698], ["Si", 0.1667, 0.5, 0.1118], ["Si", 0.3333, 0.8333, 0.1118], ["Si", 0.1667, 1.0, 0.1118], ["Si", 0.3333, 0.3333, 0.1118], ["Si", 0.5, 0.6667, 0.1118], ["Si", 0.5, 0.1667, 0.1118], ["Si", 0.6667, 0.5, 0.1118], ["Si", 0.8333, 0.8333, 0.1118], ["Si", 0.6667, 1.0, 0.1118], ["Si", 0.8333, 0.3333, 0.1118], ["Si", 0.0, 0.6667, 0.1118], ["Si", 0.0, 0.1667, 0.1118], ["C", 0.1667, 0.6667, 0.1258], ["C", 0.3333, 0.0, 0.1258], ["C", 0.1667, 0.1667, 0.1258], ["C", 0.3333, 0.5, 0.1258], ["C", 0.5, 0.8333, 0.1258], ["C", 0.5, 0.3333, 0.1258], ["C", 0.6667, 0.6667, 0.1258], ["C", 0.8333, 0.0, 0.1258], ["C", 0.6667, 0.1667, 0.1258], ["C", 0.8333, 0.5, 0.1258], ["C", 0.0, 0.8333, 0.1258], ["C", 0.0, 0.3333, 0.1258], ["Si", 0.1667, 0.6667, 0.1678], ["Si", 0.3333, 0.0, 0.1678], ["Si", 0.1667, 0.1667, 0.1678], ["Si", 0.3333, 0.5, 0.1678], ["Si", 0.5, 0.8333, 0.1678], ["Si", 0.5, 0.3333, 0.1678], ["Si", 0.6667, 0.6667, 0.1678], ["Si", 0.8333, 0.0, 0.1678], ["Si", 0.6667, 0.1667, 0.1678], ["Si", 0.8333, 0.5, 0.1678], ["Si", 0.0, 0.8333, 0.1678], ["Si", 0.0, 0.3333, 0.1678], ["C", 1.0, 0.5, 0.1816], ["C", 0.1667, 0.8333, 0.1816], ["C", 0.0, 0.0, 0.1816], ["C", 0.1667, 0.3333, 0.1816], ["C", 0.3333, 0.6667, 0.1816], ["C", 0.3333, 0.1667, 0.1816], ["C", 0.5, 0.5, 0.1816], ["C", 0.6667, 0.8333, 0.1816], ["C", 0.5, 1.0, 0.1816], ["C", 0.6667, 0.3333, 0.1816], ["C", 0.8333, 0.6667, 0.1816], ["C", 0.8333, 0.1667, 0.1816], ["Si", 1.0, 0.5, 0.2237], ["Si", 0.1667, 0.8333, 0.2237], ["Si", 0.0, 0.0, 0.2237], ["Si", 0.1667, 0.3333, 0.2237], ["Si", 0.3333, 0.6667, 0.2237], ["Si", 0.3333, 0.1667, 0.2237], ["Si", 0.5, 0.5, 0.2237], ["Si", 0.6667, 0.8333, 0.2237], ["Si", 0.5, 1.0, 0.2237], ["Si", 0.6667, 0.3333, 0.2237], ["Si", 0.8333, 0.6667, 0.2237], ["Si", 0.8333, 0.1667, 0.2237], ["C", 0.1667, 0.6667, 0.2377], ["C", 0.3333, 0.0, 0.2377], ["C", 0.1667, 0.1667, 0.2377], ["C", 0.3333, 0.5, 0.2377], ["C", 0.5, 0.8333, 0.2377], ["C", 0.5, 0.3333, 0.2377], ["C", 0.6667, 0.6667, 0.2377], ["C", 0.8333, 0.0, 0.2377], ["C", 0.6667, 0.1667, 0.2377], ["C", 0.8333, 0.5, 0.2377], ["C", 0.0, 0.8333, 0.2377], ["C", 0.0, 0.3333, 0.2377], ["H", 0.1667, 0.6667, 0.2614], ["H", 0.3333, 0.0, 0.2614], ["H", 0.1667, 0.1667, 0.2614], ["H", 0.3333, 0.5, 0.2614], ["H", 0.5, 0.8333, 0.2614], ["H", 0.5, 0.3333, 0.2614], ["H", 0.6667, 0.6667, 0.2614], ["H", 0.8333, 0.0, 0.2614], ["H", 0.6667, 0.1667, 0.2614], ["H", 0.8333, 0.5, 0.2614], ["H", 0.0, 0.8333, 0.2614], ["H", 0.0, 0.3333, 0.2614], ["O", 0.0753, 0.0256, 0.7049], ["O", 0.3412, 0.6824, 0.9611], ["O", 0.5136, 0.1948, 0.9215], ["Dy", 0.5081, 0.6386, 0.6764], ["O", 0.4843, 0.6691, 0.8807], ["O", 0.9464, 0.7152, 0.7038], ["O", 0.9858, 0.2241, 0.845], ["O", 0.1882, 0.8554, 0.9619], ["O", 0.7813, 0.0773, 0.7555], ["O", 0.7812, 0.5871, 0.7942], ["Ta", 0.9709, 0.5821, 0.8004], ["Dy", 0.845, 0.5041, 0.6782], ["O", 0.4256, 0.2707, 0.6987], ["N", 0.9925, 0.3854, 0.7053], ["Dy", 0.8769, 0.3179, 0.8676], ["O", 0.8619, 0.8757, 0.8584], ["Dy", 0.4623, 0.1998, 0.8742], ["Dy", 0.8812, 0.8509, 0.678], ["O", 0.4983, 0.0019, 0.6459], ["N", 0.0787, 0.0797, 0.8047], ["O", 0.644, 0.8483, 0.8145], ["O", 0.0939, 0.7342, 0.8787], ["Dy", 0.1605, 0.3214, 0.812], ["O", 0.1366, 0.3196, 0.9649], ["Ta", 0.6842, 0.0026, 0.6744], ["Dy", 0.7948, 0.269, 0.7357], ["N", 0.2326, 0.0811, 0.7535], ["O", 0.2984, 0.9211, 0.8012], ["N", 0.4055, 0.5289, 0.8188], ["Dy", 0.5084, 0.6853, 0.932], ["N", 0.0157, 0.5153, 0.9613], ["O", 0.6794, 0.916, 0.9095], ["Dy", 0.1495, 0.8786, 0.726], ["O", 0.884, 0.484, 0.8383], ["O", 0.3212, 0.1659, 0.9648], ["Ta", 0.2559, 0.0751, 0.7943], ["O", 0.1758, 0.3385, 0.7593], ["N", 0.8196, 0.3375, 0.9151], ["Dy", 0.205, 0.1936, 0.6722], ["O", 0.3935, 0.84, 0.8493], ["Dy", 0.6756, 0.4745, 0.9334], ["O", 0.0432, 0.6851, 0.7609], ["Ta", 0.1348, 0.4704, 0.6767], ["O", 0.6769, 0.8347, 0.9633], ["Ta", 0.3354, 0.0249, 0.9366], ["O", 0.828, 0.1685, 0.9632], ["Dy", 0.6318, 0.8502, 0.7388], ["O", 0.1653, 0.646, 0.8173], ["O", 0.5522, 0.5339, 0.7616], ["Ta", 0.326, 0.8258, 0.6714], ["O", 0.0109, 0.1342, 0.9099], ["O", 0.2682, 0.304, 0.8567], ["Dy", 0.8622, 0.8979, 0.9293], ["O", 0.3687, 0.8955, 0.9142], ["O", 0.8148, 0.1538, 0.6448], ["Dy", 0.8522, 0.6592, 0.8642], ["O", 0.8317, 0.6608, 0.6464], ["O", 0.331, 0.6592, 0.6461], ["N", 0.4109, 0.28, 0.7955], ["O", 0.2822, 0.4452, 0.6977], ["Dy", 0.6241, 0.9042, 0.8626], ["Dy", 0.1709, 0.6767, 0.9259], ["Dy", 0.1647, 0.5418, 0.7455], ["O", 0.9747, 0.4255, 0.7798], ["O", 0.7403, 0.4323, 0.7221], ["O", 0.0096, 0.0004, 0.9644], ["O", 0.0229, 0.0174, 0.6448], ["O", 0.8546, 0.8604, 0.7585], ["O", 0.2623, 0.0278, 0.8505], ["Dy", 0.4109, 0.7439, 0.8047], ["O", 0.8165, 0.0051, 0.7019], ["Dy", 0.0683, 0.0902, 0.8663], ["O", 0.3477, 0.1591, 0.6436], ["Dy", 0.7873, 0.6324, 0.7431], ["N", 0.6795, 0.8422, 0.6483], ["O", 0.0089, 0.496, 0.646], ["Dy", 0.996, 0.0878, 0.7467], ["N", 0.6026, 0.4768, 0.8471], ["Ta", 0.9868, 0.3548, 0.9371], ["O", 0.4979, 0.028, 0.9647], ["O", 0.7626, 0.666, 0.9068], ["Dy", 0.3695, 0.3303, 0.7433], ["Dy", 0.2494, 0.2814, 0.9294], ["O", 0.652, 0.3257, 0.6468], ["O", 0.8257, 0.6574, 0.963], ["Dy", 0.6579, 0.0991, 0.926], ["Ta", 0.5454, 0.4773, 0.8034], ["O", 0.486, 0.4827, 0.6442], ["O", 0.1507, 0.3378, 0.6454], ["N", 0.1899, 0.8244, 0.6458], ["O", 0.6415, 0.1295, 0.8707], ["O", 0.6768, 0.7015, 0.7093], ["N", 0.5127, 0.8475, 0.6944], ["O", 0.1992, 0.6633, 0.698], ["N", 0.4961, 0.495, 0.9581], ["Ta", 0.2127, 0.8286, 0.8441], ["Ta", 0.4404, 0.4901, 0.8632], ["O", 0.3888, 0.7107, 0.7575], ["O", 0.2415, 0.0803, 0.9076], ["O", 0.3418, 0.987, 0.695], ["O", 0.0148, 0.7738, 0.8236], ["Ta", 0.504, 0.1763, 0.6763], ["Dy", 0.8629, 0.8694, 0.8079], ["N", 0.1393, 0.4607, 0.9099], ["O", 0.4568, 0.3946, 0.8999], ["N", 0.651, 0.1618, 0.6955]]}, "definitions": "The barrier for holes is the channel's valence edge less the insulator's, and that for electrons is the insulator's conduction edge less the channel's. By our own rule, the glass's valence edge passes over one filled level for every 20 anions, which in oxides usually puts it 0.2 to 0.7 eV under the highest, and with nitrogen can put it further. Its conduction edge passes over up to as many empty levels that are spread over fewer than ten atoms.", "run_times": ["r²SCAN and HSE06 on the channel's crystal in our DFT code (8 atoms): 8 s on 16 vCPUs (Intel Xeon).", "melt, quench and vibrations of the glass with PET-MAD, 6 runs (98 atoms): 1,190 to 1,310 s each on 4 vCPUs (Intel Xeon).", "r²SCAN relaxation of the glass in our DFT code, 6 runs (98 atoms): 149 to 1,296 s each on 16 vCPUs (Intel Xeon).", "levels of the glass in our DFT code, once with HSE06 and twice with dielectric-dependent PBE0, 6 runs (98 atoms): 346 to 467 s each on 16 vCPUs (Intel Xeon).", "melt and quench of the insulator on the channel with PET-MAD, 10 runs (274 atoms): 552 to 1,794 s each on 16 vCPUs (AMD EPYC, Intel Xeon).", "r²SCAN relaxation of the stack in our DFT code, 10 runs (370 atoms): 168 to 828 s each on 16 vCPUs (Intel Xeon)."]}